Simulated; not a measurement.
{"formula": "SrMgNiH4", "space_group": "P2_13", "property": "lattice thermal conductivity", "of": {"temperature_K": 600}, "method": {"name": "the phonons' Boltzmann equation with three-phonon, four-phonon and isotope scattering, and wave-like tunnelling between branches, on forces from r²SCAN", "program": "The DFT code, phono3py 4.13 and FourPhonon 1.3, with our own scripts for the force constants", "known_error": "In our tests near 300 K, some in PBEsol, crystals that were too anharmonic for this method or had imaginary modes came out at 0.3 to 4 times the measured value."}, "notes": ["Wavevectors q are in the reciprocal axes of the conventional cell.", "The remaining notes are on the crystal's structure and ground state.", "The gap in r²SCAN is typically 20 to 30% too narrow, by our tests."], "caution": "Some of these results are doubtful; see the notes after them.", "structure": {"cell": {"a": 6.873}, "sites": [["Sr", "4a", 0.337, 0.337, 0.337], ["Mg", "4a", 0.652, 0.652, 0.652], ["Ni", "4a", 0.0612, 0.0612, 0.0612], ["H", "4a", 0.9279, 0.9279, 0.9279], ["H", "12b", 0.0398, 0.5816, 0.2337]], "relaxed_in": "r²SCAN", "starting_structure": "a measured one, of the deuterated compound, from the Crystallography Open Database"}, "values": {"conductivity_W_per_m_K": null}, "ground_state": {"method": "r²SCAN", "program": "dft", "energy_above_hull_meV_per_atom": 0, "magnetic_order": "none"}, "notes_on_the_results": {"notes": ["The conductivity isn't settled, since in displacements as large as thermal motion's at 600 K the cubic forces are 36.9% of the harmonic ones, and we trust force constants of the lattice at rest only up to 30%. The fitted force constants give no imaginary phonon.", "The calculation gives its phonons a mean width of 26.7% of their frequencies, counting none as over 100%, which is too wide for the method, whose limit is 8%. That width may be the method's error, since the crystal has stiff bonds, with phonons up to 1614 cm⁻¹, and where such bonds swing, as in a molecular ion, this method can overstate four-phonon scattering. Without four-phonon scattering, whose calculated rates are unsure once they are so high, the mean width would be 7.4%. The solution itself came to 1.07 W/(m K), as a mean over directions. That and the figures below may be far off, and count as no values. In our tests, crystals that were too anharmonic mostly came out at 0.4 to 0.9 times their measured conductivities, but CuI at 4 times. The force constants were fitted to the forces in 50 randomly displaced supercells, with Born charges found by perturbation theory with r²SCAN.", "The heat capacity is 2.84 MJ/(m³ K). In displacements as large as classical thermal motion's, the cubic forces are 37% of the harmonic ones. The strongest bonds set that figure, which says little of a loosely held atom. Over all the modes, most of which carry little heat, the phonons' widths are on average 26.7% of their frequencies, and would be 7.4% without four-phonon scattering. Four-phonon collisions make 23% of the scattering of those that carry the heat.", "Half of the heat is carried by phonons below 47 cm⁻¹, and nine tenths below 141, in a spectrum that reaches 1614 and whose widest gap runs from 822 to 1497. Half is carried by free paths of over 11 nm, in modes that hold 0.36% of the heat capacity. Half is carried by phonons that are faster than 2.5 km/s, and half by those that live longer than 4.5 ps. These medians follow whichever modes still carry the heat, so more scattering can raise them.", "By frequency, 30% of the heat is carried below 40 cm⁻¹, and from there, in steps of 20 cm⁻¹, the shares are 41, 7, 6, 3, 3, 4 and 3%, with 4% above 180. By branch, counted from the lowest at each wavevector, the first 6 carry 23, 27, 24, 3, 2 and 1%, and the other 78 together 21%.", "These are the 8 modes with the largest shares of the heat on this mesh of 125 wavevectors, each with its number of equivalent wavevectors, its frequency, speed and lifetime, and their joint share: branch 3 at q = (1/5, 0, 0), ×6, 47 cm⁻¹, 4.3 km/s, 7.3 ps, 22.1%; branch 2 at q = (1/5, 0, 0), ×6, 30 cm⁻¹, 2.9 km/s, 9.5 ps, 12.7%; branch 1 at q = (1/5, 1/5, 0), ×12, 38 cm⁻¹, 2.6 km/s, 4.8 ps, 8.9%; branch 1 at q = (1/5, 0, 0), ×6, 29 cm⁻¹, 2.8 km/s, 6.3 ps, 8.1%; branch 2 at q = (1/5, 1/5, 0), ×12, 41 cm⁻¹, 2.5 km/s, 4.5 ps, 7.7%; branch 1 at q = (1/5, 1/5, 1/5), ×8, 46 cm⁻¹, 2.4 km/s, 4.0 ps, 3.6%; branch 4 at q = (1/5, 1/5, 0), ×12, 68 cm⁻¹, 2.2 km/s, 1.5 ps, 2.0%; branch 2 at q = (1/5, 1/5, 1/5), ×8, 47 cm⁻¹, 2.2 km/s, 2.3 ps, 1.9%. The modes nearest Γ also stand for the longer waves that the mesh misses, so their shares, and those of the lowest frequencies, depend on the mesh. The four-phonon rates are sampled at random, so the lifetime and share of a mode that is scattered mostly that way can be far off.", "It would be 25% higher without four-phonon scattering, 1% higher with one isotope of each element, and the same by relaxation times, which treat every collision as resisting the flow. Tunnelling between modes gives 34% of it, or 0.36 W/(m K), which is left out of the shares of the heat above. Our own correction for the longest sound waves, which phono3py's mesh samples poorly, gives 17% of the conductivity. In grains of 100 nm, whose walls scatter every phonon, it is 0.96 W/(m K), or 90% as much. That includes 0.36 W/(m K) of tunnelling, which was calculated again with the walls' scattering added to the modes' widths. Of the heat in those grains, tunnelling aside, half is carried below 47 cm⁻¹ and nine tenths below 150, and the lowest three branches carry 69%. Tunnelling isn't calculated again for the mean values without four-phonon scattering and with one isotope of each element, but is held at 0.36 W/(m K).", "By the fitted force constants, the lowest optical mode at Γ is 61 cm⁻¹, with 99% of its kinetic energy on Sr; and the lowest mode of the waves that double the cell, at X, is 57 cm⁻¹, moving the atoms mostly across the wavevector, with 86% of its kinetic energy on Sr. A mode can be low because its atoms are heavy, so these shares needn't show which atom is held most loosely.", "At 600 K its phonons are strongly damped. Heat then also shifts their frequencies, which is left out, and can change the value by a third or more. The widths and the four-phonon share may be too high, and the conductivity too low, since the crystal has stiff bonds, with phonons up to 1614 cm⁻¹, and where such bonds swing, as in a molecular ion, this method can overstate four-phonon scattering. Hydrogen's zero-point motion is large, and its effect on the force constants is left out. In our test, r²SCAN gave LiH 1.5 times its measured conductivity, and NaH 3 times a pressed pellet's.", "A separate calculation of its harmonic spectrum, by frozen waves, found no imaginary mode at its own wavevectors."]}, "run_times": {"this_property": ["Drawing of randomly displaced supercells: 3 s on 4 vCPUs (AMD EPYC).", "r²SCAN single point, 54 runs: from 10 s (84 atoms, 2×2×2 k-mesh) to 72 s (140 atoms, 12 k-points) on 16 vCPUs, summing to 22 min.", "r²SCAN DFPT permittivity and Born charges with their ground state (28 atoms, 54 k-points, further k-points of its own for the field's response): 13 s on 16 vCPUs (AMD EPYC).", "phono3py and FourPhonon, phonon Boltzmann transport with three-phonon scattering and randomly sampled four-phonon processes, after a fit of force constants to given forces (28 atoms, 125 three-phonon q-points): 1.9 min on 16 vCPUs (Intel Xeon).", "Together these used 6.3 vCPU-hours."]}}